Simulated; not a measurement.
{"formula": "BaSe", "space_group": "Fm-3m", "property": "point defect", "of": {"defect": "N on Se's site"}, "method": {"name": "HSE06 supercell at one k-point, with the atoms held where r²SCAN+rVV10 left them after a search in PBEsol, and corrected for its size", "program": "VASP 6.6.1, with our DFT code for the band gap and the permittivities, and pydefect 0.10.1 for the correction", "known_error": "Only two deep acceptors' levels were checked, which were 0.06 and 0.13 eV deeper than measured."}, "notes": ["Charges from +3 to −1 were calculated, in a supercell of 54 atoms whose images lie 14.0 Å apart. There, at one mean-value k-point, away from Γ, VASP relaxed 19 defect structures with PBEsol, and then, with r²SCAN+rVV10, the best at each charge that the defect held. A relaxation stops, often at its first step in the second functional, once it is predicted to gain under 4 meV more in the first or 8 meV in the second, and that gain is counted. One that runs out of steps may have up to 50 meV left. The size correction (after Kumagai and Oba) uses a static permittivity of 11.9.", "The remaining notes are on the crystal's structure and ground state.", "The gap in r²SCAN+rVV10 is typically 20 to 30% too narrow, by our tests."], "caution": "Some of these results are doubtful; see the notes after them.", "values": {"host_band_gap_eV": 2.81, "stable_charges": null, "transition_levels": [{"charges": "+2/0", "above_valence_band_eV": null, "below_conduction_band_eV": null}, {"charges": "0/-1", "above_valence_band_eV": 1.84, "below_conduction_band_eV": 0.96}]}, "structure": {"cell": {"a": 6.609}, "sites": [["Ba", "4a", 0, 0, 0], ["Se", "4b", 0.5, 0.5, 0.5]], "relaxed_in": "r²SCAN+rVV10", "starting_structure": "a measured one from the Crystallography Open Database"}, "ground_state": {"method": "r²SCAN+rVV10", "program": "our DFT code", "energy_above_hull_meV_per_atom": 0, "magnetic_order": "none"}, "notes_on_the_results": {"notes": ["VASP then ran HSE06 on five of the defect's structures and on the perfect cell, with the atoms held. Those are the states that were stable in r²SCAN or might become so, and the hybrid hasn't tested any other charge. The valence-band top is the perfect cell's highest level, moved by r²SCAN's step from its k-point to the true top, and the gap of 2.8 eV is HSE06's by our DFT code.", "The study in r²SCAN has these doubts. The closed shell at a charge of +1 came out unstable beside a stable open one, from whose structure it wasn't started. So a lower form or spin of it may have been missed, and its energy and levels aren't settled. The hybrid ran only on its structures, so a level beside a charge of +1 isn't settled here either.", "As the Fermi level rises through the gap, the defect's charge seems to go from +2 to 0, then −1. (+2/0) isn't settled, and came out 0.85 eV above the valence-band top and 1.96 eV below the conduction-band bottom. It takes more than one electron at once (negative U), and there the charge +1 lies 0.17 eV higher. (0/−1) lies 1.84 eV above the valence-band top and 0.96 eV below the conduction-band bottom.", "Counting from the valence-band top, the study from r²SCAN+rVV10's energies, in the same gap, has (+2/0) at 0.65 eV; (0/−1) at 1.74 eV. Not all of that study's levels are settled.", "At a charge of −1, it has 6 Ba at 2.94 to 3.01 Å, where Se had 6 Ba at 3.30 Å. At a charge of 0, with one unpaired electron and 89% of the atoms' spin on one N, it has 6 Ba at 2.96 to 3.28 Å, where Se had 6 Ba at 3.30 Å. At a charge of +2, with one unpaired electron and 74% of the atoms' spin on one N, it has 1 Se at 1.84 Å and 2 Ba at 2.66 to 2.71 Å, where Se had 6 Ba at 3.30 Å (of which 4 Ba are now 4.12 to 6.17 Å away), and lies 3.2 Å off the site.", "At a charge of +2 it has moved so far that it is really an interstitial beside a vacancy. Only the nearest neighbours are listed, so longer bonds may be left out.", "HSE06 often makes so wide a gap too narrow, by a few tenths of an eV or, in the widest, by over 2 eV, so levels may lie further from one edge or both than is given, and one just inside the true gap may be missed."]}, "run_times": {"this_property": ["Our DFT code, r²SCAN single point, 2 runs (2 atoms): 5 s (5×5×5 k-mesh) and 5 s (8×8×8 k-mesh) on 4 vCPUs (AMD EPYC).", "Our DFT code, r²SCAN single point with band energies, 4 runs (2 atoms): from 4 s (5×5×5 k-mesh, bands at 11 k-points) to 6 s (5×5×5 k-mesh, bands at 47 k-points) on 4 vCPUs (AMD EPYC), summing to 20 s.", "Our DFT code, HSE06 single point with band energies (2 atoms, 5×5×5 k-mesh, bands at 2 k-points): 10 s on 16 vCPUs (AMD EPYC).", "Our DFT code, r²SCAN DFPT Γ-point phonons, permittivity and Born charges with their ground state (2 atoms, 6×6×6 k-mesh, further k-points of its own for the field's response): 13 s on 4 vCPUs (AMD EPYC).", "pydefect, finite-size charge corrections, 24 runs: 2 to 4 s each on 4 vCPUs (AMD EPYC), summing to 61 s.", "Its runs, timed or not, include those on the perfect crystal, and the semilocal search for the defect's structures."]}}